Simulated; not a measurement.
{"formula": "Na2Al2O(BO3)2", "space_group": "P-31c", "property": "orbital make-up of the electronic states", "method": {"name": "r²SCAN, with Löwdin's projections of the states", "program": "our DFT code", "known_error": "In our tests on 61 crystals, our DFT code and VASP agreed within 0.05 eV on a centre and 1 point on a share nine times in ten, but another choice of orbitals often changes a share by 10 to 60% of itself, and typically moves a centre by 0.1 eV, or by 0.3 for an early metal's d and 0.7 for a metal's p."}, "notes": ["Our DFT code projects the states on free atoms' orbitals, made orthogonal by Löwdin's method, and our own script averages over energy, so counts and shares are approximate.", "A shell's centre is the mean energy of the middle 80% of its filled states, over all its element's atoms, and its marks are the means around their 10% and 90% points. Its count includes its share of the bonds, so a formally empty shell has one too.", "What a shell has below the lowest energy that is counted, as in the 2s bands of N, O and F, is left out, so its count can be short.", "Energies are from the valence-band top, and states are counted down to −12 eV. A shell may have gaps between its marks, so its centre is a mean and needn't be a level. Weight in a distant band can pull a mark far out, and the centre too.", "The shares of the highest filled and the lowest empty state are means over any states that are degenerate with them. Those within 0.3 eV can differ, since a flatter band nearby can outweigh that state.", "The remaining notes are on the crystal's structure and ground state.", "The gap in r²SCAN is typically 20 to 30% too narrow, by our tests."], "caution": "Some of these results are doubtful; see the notes after them.", "structure": {"cell": {"a": 4.821, "c": 15.237}, "sites": [["Na", "2a", 0, 0, 0.25], ["Na", "2b", 0, 0, 0], ["Al", "4f", "1/3", "2/3", 0.1372], ["B", "4f", "1/3", "2/3", 0.6021], ["O", "2c", "1/3", "2/3", 0.25], ["O", "12i", 0.0394, 0.3923, 0.6022]], "relaxed_in": "r²SCAN", "starting_structure": "a measured one from the Crystallography Open Database"}, "values": {"filled_shells": {"Al 3p": {"electrons_per_atom": 0.7, "centre_eV": -3.29, "lower_mark_eV": -5.5, "upper_mark_eV": -1.0}, "B 2p": {"electrons_per_atom": 1.1, "centre_eV": -4.04, "lower_mark_eV": -5.3, "upper_mark_eV": -2.6}, "O 2p": {"electrons_per_atom": 5.1, "centre_eV": -2.22, "lower_mark_eV": -5.6, "upper_mark_eV": -0.2}}, "shares_within_0.3_eV_of_the_valence_band_top_percent": {"O 2p": 97, "Al 3p": 1, "the rest": 2}, "shares_within_0.3_eV_of_the_conduction_band_bottom_percent": {"O 2p": 3, "Al 3p": 2, "the rest": 95}, "shares_of_the_highest_filled_state_percent": {"O 2p": 98, "the rest": 1}, "shares_of_the_lowest_empty_state_percent": {"O 2p": 1, "the rest": 98}}, "ground_state": {"method": "r²SCAN", "program": "our DFT code", "energy_above_hull_meV_per_atom": 12, "magnetic_order": "none"}, "notes_on_the_results": {"notes": ["The rest of the states lies in shells that aren't named, such as most elements' outer s, or in no orbital, as between the atoms. At the conduction-band bottom it is so large that the named shells are a poor description. Most metals' empty p shells aren't projected on, so their neighbours' counts and shares take in part of that weight."]}, "run_times": {"this_property": ["Our DFT code, r²SCAN single point with density of states (26 atoms, 108 k-points, 676-point k-mesh for the density of states): 17 s on 16 vCPUs (AMD EPYC)."]}}